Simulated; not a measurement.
{"series": "Permittivity and gap: perovskite SrZrO₃ with 6 M for Sr in 8 formula units, with its cations in a quasi-random order, stress-free", "what_changes": "M", "about": "These values are gathered from the members' own records, and the series may have further members that aren't given here. A pair of members is compared in the methods that have both. The methods disagree on it if two put it in opposite orders, each by more than any stated margin, and it's otherwise too close to tell if one is within that margin. Signs are counted likewise. A percentage is null where the mean size is within the margin. Agreement between methods doesn't show that they're right.", "quantities": [{"quantity": "1000 over the mean static permittivity", "methods_and_checks": ["DFT in VASP at 0 K, in small ordered cells, from structures that the learned potential PET-MAD proposed. Each functional has its own relaxations. A ferroelectric cell's permittivity is that of one frozen domain. So a dopant or strain that makes it more polar can lower it here, and yet raise it at room temperature, by bringing the Curie point nearer. No such permittivity has a check against measurements. Of the checks against measurements that bear on such cells, r²SCAN+rVV10 passed 2 and missed 1, as the members' records say. It missed the check of changes with doping and alloying. A doped cell is one arrangement in one shape of cell, either of which can decide the sign of a change."], "members": [{"member": "Ba", "note": "As the cell repeats, its remaining Sr atoms form endless rows of sites under 4 Å apart. Its own record lists a doubt.", "r²SCAN+rVV10": 21.6, "PBEsol": 19.3, "LDA": 22.7}, {"member": "Ca", "note": "As the cell repeats, its remaining Sr atoms form endless rows of sites under 4 Å apart.", "r²SCAN+rVV10": 28.5, "PBEsol": 25.8, "LDA": 29.0}], "agreement": {"margin": 0.4, "all methods": {"on_each_member's_sign": {"agree": 2, "disagree": 0}, "on_each_pair's_order": {"agree": 1, "disagree": 0}}, "PBEsol against r²SCAN+rVV10": {"on_each_member's_sign": {"agree": 2, "disagree": 0}, "on_each_pair's_order": {"agree": 1, "disagree": 0}, "mean_difference": -2.5, "mean_absolute_difference_as_percent_of_the_mean_size": 10.0, "mean_absolute_difference_in_changes_between_members_as_percent_of_their_mean_size": 5.8}, "LDA against r²SCAN+rVV10": {"on_each_member's_sign": {"agree": 2, "disagree": 0}, "on_each_pair's_order": {"agree": 1, "disagree": 0}, "mean_difference": 0.8, "mean_absolute_difference_as_percent_of_the_mean_size": 3.2, "mean_absolute_difference_in_changes_between_members_as_percent_of_their_mean_size": 8.7}}}, {"quantity": "the permittivity between fields of ±1 MV/cm along the most polarisable axis", "methods_and_checks": ["DFT in VASP at 0 K, in small ordered cells, from structures that the learned potential PET-MAD proposed. Each functional has its own relaxations. For such cells it has no check against measurements. A doped cell is one arrangement in one shape of cell, either of which can decide the sign of a change."], "members": [{"member": "Ba", "note": "As the cell repeats, its remaining Sr atoms form endless rows of sites under 4 Å apart. Its own record lists a doubt.", "r²SCAN+rVV10": 48.7, "PBEsol": 55.8, "LDA": 47.6}, {"member": "Ca", "note": "As the cell repeats, its remaining Sr atoms form endless rows of sites under 4 Å apart.", "r²SCAN+rVV10": 44.4, "PBEsol": 51.6, "LDA": 44.9}], "agreement": {"margin": 1.4, "all methods": {"on_each_member's_sign": {"agree": 2, "disagree": 0}, "on_each_pair's_order": {"agree": 1, "disagree": 0}}, "PBEsol against r²SCAN+rVV10": {"on_each_member's_sign": {"agree": 2, "disagree": 0}, "on_each_pair's_order": {"agree": 1, "disagree": 0}, "mean_difference": 7.15, "mean_absolute_difference_as_percent_of_the_mean_size": 15.4, "mean_absolute_difference_in_changes_between_members_as_percent_of_their_mean_size": 2.3}, "LDA against r²SCAN+rVV10": {"on_each_member's_sign": {"agree": 2, "disagree": 0}, "on_each_pair's_order": {"agree": 1, "disagree": 0}, "mean_difference": -0.3, "mean_absolute_difference_as_percent_of_the_mean_size": 1.7, "mean_absolute_difference_in_changes_between_members_as_percent_of_their_mean_size": 37.2}}}, {"quantity": "the gap, in eV", "methods_and_checks": ["DFT in VASP at 0 K, in small ordered cells, from structures that the learned potential PET-MAD proposed. Each functional has its own relaxations, but for the hybrids and any G₀W₀, which are on the r²SCAN+rVV10 structures. Of the checks against measurements that bear on such cells, HSE06 passed 1 and missed none, as the members' records say. A doped cell is one arrangement in one shape of cell, either of which can decide the sign of a change."], "members": [{"member": "Ba", "note": "As the cell repeats, its remaining Sr atoms form endless rows of sites under 4 Å apart. Its own record lists a doubt.", "r²SCAN+rVV10": 3.88, "PBEsol": 3.36, "LDA": 3.39, "HSE06": 4.9, "dielectric-dependent hybrid": 5.24}, {"member": "Ca", "note": "As the cell repeats, its remaining Sr atoms form endless rows of sites under 4 Å apart.", "r²SCAN+rVV10": 4.52, "PBEsol": 3.96, "LDA": 3.98, "HSE06": 5.62, "dielectric-dependent hybrid": 6.03}], "agreement": {"margin": 0.02, "all methods": {"on_each_member's_sign": {"agree": 2, "disagree": 0}, "on_each_pair's_order": {"agree": 1, "disagree": 0}}, "PBEsol against r²SCAN+rVV10": {"on_each_member's_sign": {"agree": 2, "disagree": 0}, "on_each_pair's_order": {"agree": 1, "disagree": 0}, "mean_difference": -0.54, "mean_absolute_difference_as_percent_of_the_mean_size": 12.9, "mean_absolute_difference_in_changes_between_members_as_percent_of_their_mean_size": 6.2}, "LDA against r²SCAN+rVV10": {"on_each_member's_sign": {"agree": 2, "disagree": 0}, "on_each_pair's_order": {"agree": 1, "disagree": 0}, "mean_difference": -0.515, "mean_absolute_difference_as_percent_of_the_mean_size": 12.3, "mean_absolute_difference_in_changes_between_members_as_percent_of_their_mean_size": 7.8}, "HSE06 against r²SCAN+rVV10": {"on_each_member's_sign": {"agree": 2, "disagree": 0}, "on_each_pair's_order": {"agree": 1, "disagree": 0}, "mean_difference": 1.06, "mean_absolute_difference_as_percent_of_the_mean_size": 25.2, "mean_absolute_difference_in_changes_between_members_as_percent_of_their_mean_size": 12.5}, "dielectric-dependent hybrid against r²SCAN+rVV10": {"on_each_member's_sign": {"agree": 2, "disagree": 0}, "on_each_pair's_order": {"agree": 1, "disagree": 0}, "mean_difference": 1.44, "mean_absolute_difference_as_percent_of_the_mean_size": 34.2, "mean_absolute_difference_in_changes_between_members_as_percent_of_their_mean_size": 23.4}}}]}